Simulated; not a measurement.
{"formula": "Mg2TiPd3", "space_group": "Cmmm", "property": "Bader charges", "method": {"name": "r²SCAN, with Bader's analysis of the density", "program": "our DFT code", "known_error": "In our tests on over 100 crystals, our DFT code's and VASP's mean charges of an element differed by 0.01 e in the median, and by about 0.3 e at most, in perchlorates, where our DFT code's match a calculation with all the electrons."}, "notes": ["Sites are numbered by element in the order of the structure's list, and are given only where an element's atoms differ by 0.05 e or more.", "A Bader charge is not an oxidation state: in a salt it's usually smaller, and in an alloy it also counts how the atoms share the space.", "Our own script averages the atoms' charges, and gives any maximum of the density on a bond between two like atoms of a non-metal or metalloid to those atoms.", "Electrons between the atoms, as in an electride, count as an atom's unless the density has a maximum there."], "values": {"mean_charges_e": {"Mg": 1.58, "Ti": 1.52, "Pd": -1.56}, "charges_of_unlike_sites_e": {"Pd1": -1.65, "Pd2": -1.51}, "mean_basin_volumes_Å3": {"Mg": 5.6, "Ti": 9.9, "Pd": 24.6}}, "structure": {"cell": {"a": 4.49, "b": 13.504, "c": 6.268}, "sites": [["Mg", "2a", 0, 0, 0], ["Mg", "2d", 0, 0, 0.5], ["Mg", "4i", 0, 0.3327, 0], ["Ti", "4j", 0, 0.3371, 0.5], ["Pd", "4l", 0, 0.5, 0.2538], ["Pd", "8n", 0, 0.1724, 0.2639]], "relaxed_in": "r²SCAN", "starting_structure": "a calculated one from the Alexandria database"}, "ground_state": {"method": "r²SCAN", "program": "our DFT code", "energy_above_hull_meV_per_atom": 7, "magnetic_order": "none"}, "run_times": {"this_property": ["Our DFT code, r²SCAN single point with Bader charges (12 atoms, 480 k-points): 23 s on 16 vCPUs (Intel Xeon)."]}}